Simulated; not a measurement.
{"formula": "LaNiPtSn2", "space_group": "P4/nmm", "property": "orbital make-up of the electronic states", "method": {"name": "r²SCAN, with Löwdin's projections of the states", "program": "our DFT code", "known_error": "In our tests on 61 crystals, our DFT code and VASP agreed within 0.05 eV on a centre and 1 point on a share nine times in ten, but another choice of orbitals often changes a share by 10 to 60% of itself, and typically moves a centre by 0.1 eV, or by 0.3 for an early metal's d and 0.7 for a metal's p."}, "notes": ["Our DFT code projects the states on free atoms' orbitals, made orthogonal by Löwdin's method, and our own script averages over energy, so counts and shares are approximate.", "A shell's centre is the mean energy of the middle 80% of its filled states, over all its element's atoms, and its marks are the means around their 10% and 90% points. Its count includes its share of the bonds, so a formally empty shell has one too.", "Energies are from the Fermi level, and states are counted down to −12 eV, or −17 for La 5d, Sn 5s and Sn 5p. A shell may have gaps between its marks, so its centre is a mean and needn't be a level. Weight in a distant band can pull a mark far out, and the centre too.", "Densities of states are of both spins, and are converged to about 5%, except beside narrow peaks and in dips. Those at the Fermi level are averaged over about 0.1 eV, so beside a steep edge they take in its tail.", "The rest of the states lies in shells that aren't named, such as most elements' outer s, or in no orbital, as between the atoms. Most metals' empty p shells aren't projected on, so their neighbours' counts and shares take in part of that weight.", "The d shell of La is wide enough to take in part of the neighbours' states, so its weight in the filled states and at the Fermi level can be too high.", "The f shell of La is empty in the free atom, so its count is mixed in from other states, and its weight in the filled states and at the Fermi level depends much on the projection.", "These states are calculated without spin–orbit coupling, which would split Pt 5d and Sn 5p."], "caution": "The crystal's structure or ground state is in some doubt; see the notes after the results.", "structure": {"origin_choice": 2, "cell": {"a": 4.561, "c": 10.258}, "sites": [["La", "2c", 0.25, 0.25, 0.2454], ["Ni", "2c", 0.25, 0.25, 0.6168], ["Pt", "2a", 0.75, 0.25, 0], ["Sn", "2b", 0.75, 0.25, 0.5], ["Sn", "2c", 0.25, 0.25, 0.8598]], "relaxed_in": "r²SCAN", "starting_structure": "a calculated one from the Open Quantum Materials Database"}, "values": {"filled_shells": {"La 5d": {"electrons_per_atom": 2.2, "centre_eV": -2.45, "lower_mark_eV": -7.1, "upper_mark_eV": -0.3}, "La 4f": {"electrons_per_atom": 0.2, "centre_eV": -1.83, "lower_mark_eV": -4.8, "upper_mark_eV": -0.2}, "Ni 3d": {"electrons_per_atom": 8.9, "centre_eV": -1.86, "lower_mark_eV": -2.9, "upper_mark_eV": -1.0}, "Pt 5d": {"electrons_per_atom": 9.1, "centre_eV": -3.31, "lower_mark_eV": -4.8, "upper_mark_eV": -1.6}, "Sn 5s": {"electrons_per_atom": 1.4, "centre_eV": -7.8, "lower_mark_eV": -9.6, "upper_mark_eV": -3.2}, "Sn 5p": {"electrons_per_atom": 2.8, "centre_eV": -3.09, "lower_mark_eV": -6.0, "upper_mark_eV": -0.6}}, "states_at_the_fermi_level_per_eV_per_atom": 0.58, "mean_states_per_eV_per_atom_in_ranges_from_the_fermi_level": {"−1.5 to 0 eV": 0.74, "−0.3 to 0 eV": 0.57, "0 to 0.3 eV": 0.47, "0 to 1.5 eV": 0.41}, "shares_at_the_fermi_level_percent": {"La 5d": 29, "Sn 5p": 27, "Ni 3d": 17, "Pt 5d": 15, "La 4f": 3, "Sn 5s": 3, "the rest": 7}, "states_at_the_fermi_level_per_eV_per_atom_of_its_element": {"La 5d": 0.82, "La 4f": 0.096, "Ni 3d": 0.48, "Pt 5d": 0.42, "Sn 5s": 0.043, "Sn 5p": 0.39}}, "ground_state": {"method": "r²SCAN", "program": "our DFT code", "energy_above_hull_meV_per_atom": 28, "magnetic_order": "none"}, "notes_on_the_results": {"notes": ["Within 1.5 eV of the Fermi level the density of states, per eV and atom and averaged over about 0.1 eV, is highest (0.91) at the lower end of that range. Within 1.5 eV of the Fermi level it is lowest (0.33) at +1.40 eV.", "The remaining notes are on the crystal's structure and ground state.", "Another structure of this formula, one from OQMD in space group P2_1/m, lies 25 meV per atom below the crystal."]}, "run_times": {"this_property": ["Our DFT code, r²SCAN single point with density of states (10 atoms, 256 k-points, 1,575-point k-mesh for the density of states): 17 s on 16 vCPUs (AMD EPYC)."]}}